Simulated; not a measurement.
{"formula": "C15H22N2", "space_group": "P2_1", "property": "band gap", "method": {"name": "HSE06, without phonons or spin–orbit coupling, but for the values that name the coupling", "program": "dft", "known_error": ""}, "notes": ["HSE06's band edges were sought on its k-mesh, at points where the ground state's bands lie at or near their edges, and where its own levels pointed to a narrower gap. So a place that symmetry doesn't fix is usually taken from those bands, and is only rough.", "Coordinates of k are in the reciprocal axes of the conventional cell."], "structure": {"cell": {"a": 8.461, "b": 7.996, "c": 9.73, "beta": 94.58}, "sites": [["C", "2a", 0.0402, 0, 0.2319], ["C", "2a", 0.0763, 0.6276, 0.7868], ["C", "2a", 0.0857, 0.9389, 0.3642], ["C", "2a", 0.1121, 0.9368, 0.118], ["C", "2a", 0.1944, 0.4348, 0.3745], ["C", "2a", 0.2012, 0.8164, 0.3811], ["C", "2a", 0.227, 0.8142, 0.137], ["C", "2a", 0.248, 0.421, 0.128], ["C", "2a", 0.2744, 0.7518, 0.2685], ["C", "2a", 0.3163, 0.1031, 0.6498], ["C", "2a", 0.3245, 0.4536, 0.2742], ["C", "2a", 0.4117, 0.1128, 0.8992], ["C", "2a", 0.4277, 0.3632, 0.7494], ["C", "2a", 0.4462, 0.1721, 0.7545], ["C", "2a", 0.4464, 0.3166, 0.3114], ["H", "2a", 0.0321, -0.0106, 0.4527], ["H", "2a", 0.0779, 0.9828, 0.0153], ["H", "2a", 0.0914, 0.5128, 0.3452], ["H", "2a", 0.1542, 0.3051, 0.3738], ["H", "2a", 0.1518, 0.509, 0.1023], ["H", "2a", 0.2043, 0.1665, 0.6646], ["H", "2a", 0.1975, 0.2952, 0.1227], ["H", "2a", 0.2403, 0.4664, 0.4793], ["H", "2a", 0.2382, 0.7704, 0.4833], ["H", "2a", 0.2799, 0.7662, 0.0476], ["H", "2a", 0.293, 0.1547, 0.9197], ["H", "2a", 0.296, 0.9701, 0.6623], ["H", "2a", 0.3045, 0.3936, 0.7634], ["H", "2a", 0.3328, 0.4306, 0.0498], ["H", "2a", 0.3471, 0.1273, 0.5449], ["H", "2a", 0.3845, 0.1966, 0.3042], ["H", "2a", 0.4126, 0.977, 0.9076], ["H", "2a", 0.4563, 0.4133, 0.6499], ["H", "2a", 0.4588, 0.8105, 0.7577], ["H", "2a", 0.4946, 0.1646, 0.9799], ["H", "2a", 0.4986, 0.3305, 0.417], ["H", "2a", 0.501, 0.4278, 0.8299], ["N", "2a", 0.1706, 0.7322, 0.8028], ["N", "2a", 0.3933, 0.6267, 0.2913]], "relaxed_in": "r²SCAN+rVV10", "starting_structure": "a measured one from the Crystallography Open Database"}, "values": {"band_gap_eV": 3.64, "gap_type": "indirect, but nearly direct", "valence_top_at": "zone-boundary point k = (0.5, 0, 0)", "conduction_bottom_at": "near k = (0.5, 0.39, 0)", "least_direct_gap_eV": 3.66, "least_direct_gap_at": "zone-boundary point k = (0.5, 0, 0)", "band_gap_with_spin_orbit_eV": 3.64}, "ground_state": {"method": "r²SCAN+rVV10", "program": "dft", "energy_above_hull_meV_per_atom": 140, "band_gap_eV": 2.62, "magnetic_order": "none"}, "notes_on_the_results": {"notes": ["Spin–orbit coupling doesn't change the gap in r²SCAN on this structure, and so is taken not to change HSE06's.", "The remaining notes are on the crystal's structure and ground state.", "Its volume ends 6% smaller than in the measured structure from which it began. The calculation leaves out thermal and zero-point expansion."]}, "run_times": {"this_property": ["HSE06 single point with band energies (78 atoms, 3×3×3 k-mesh, bands at 8 k-points): 99 s on 32 vCPUs (Intel Xeon).", "r²SCAN single point, 2 runs (78 atoms): 22 s (72 k-points) and 24 s (3×3×3 k-mesh) on 16 vCPUs.", "r²SCAN single point with band energies, 3 runs (78 atoms, 3×3×3 k-mesh): from 52 s (bands at 35 k-points) to 88 s (bands at 31 k-points) on 16 vCPUs (Intel Xeon), summing to 3.6 min.", "r²SCAN+SOC single point with band energies (78 atoms, 3×3×3 k-mesh, with a search for the band edges over many further k-points): 4.7 min on 16 vCPUs (Intel Xeon).", "Together these used 3.3 vCPU-hours.", "Of these, the runs added for a study of the band edges with spin–orbit coupling (methods run: r²SCAN, r²SCAN+SOC) used 2.4 vCPU-hours.", "A calculation may also rest on runs that weren't added for it."]}}